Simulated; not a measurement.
{"title": "A matched pair for the selective deposition of HfO₂: HfCl₄, with IMe as the inhibitor, on W(110) and on Si₃N₄", "precursor": "HfCl₄ [hafnium tetrachloride]", "inhibitor": "IMe [1,3-dimethylimidazol-2-ylidene]", "co-reactant": "H₂O [water]", "series": ["Selective deposition: each precursor, after IMe [1,3-dimethylimidazol-2-ylidene], on two surfaces. The first is bare W(110), and the second is amorphous Si₃N₄ with 4.3 NH₂ and 4.3 NH per nm²", "Selective deposition: HfCl₄ [hafnium tetrachloride], after each inhibitor, on two surfaces. The first is bare W(110), and the second is amorphous Si₃N₄ with 4.3 NH₂ and 4.3 NH per nm²"], "method": "Plane-wave PAW DFT, on periodic slabs. Learned potentials quenched any glass and proposed the poses and paths, and r²SCAN+rVV10 refined the lowest, so it gives the structures, bond lengths and charges. The other functionals' energies are single points on those structures, with hybrids only where the slab has a gap. A lower pose or path may exist, and only a few sorts of first reaction were searched. On a layer those were up to three sorts at what is left of the surface, and one attack on the inhibitor.", "known_errors": "Such calculations failed our test of whether they predict a measured selectivity. A kinetic rule, which we fixed beforehand, turned their energies into a call of growth on one surface, on the other, or with no selectivity. It was right for 22 of 50 published cases (44%), where always saying “no selectivity” is right for 25. Of the 25 selective cases it got 6 and had 3 backwards, and it called 9 of the other 25 selective. Where all the functionals agreed it was right for 19 of 38. On 24 further cases it got 11, as does that same guess. This tests the slabs, the energies and that rule together, and says nothing of any one energy's accuracy. The simpler comparisons of rates that are given here weren't tested themselves, and neither they nor the methods' agreement should be read as a forecast of whether or where a film grows. Each surface is one small, ideal patch, which is taken to stay as it is. A rate is that of the most reactive site that was found, however scarce, so a face with few such sites can seem as reactive as one with many. Steps, grain boundaries, dirt, later reactions, the precursor's decomposition in the gas and the growth of nuclei are left out, so a ratio of first steps' rates isn't a film's selectivity. This method's transition states missed our check against measurements: r²SCAN+rVV10 put 18 of 19, mostly of small molecules on silicon and metals, lower against the gas than experiments do, and was off by 0.38 eV on average (76% of their mean size, or 3.7 decades in a rate at 250 °C), and rev-vdW-DF2 by 0.30 eV (59%). A second check judged r²SCAN+rVV10's mean errors by pass marks that we fixed beforehand. Its measurements are mostly of small molecules, and its desorptions mostly of weakly bound ones, near 200 K. The 55 free-energy barriers to desorption from metals were 22% off, mostly too high, which passes, but is no better than guessing one value for all (rev-vdW-DF2 was 30% off, mostly too low, and misses). Without Au and Ag r²SCAN+rVV10's error is 32%, which would miss. The 31 on bare oxides and graphite were 18% off, which passes (rev-vdW-DF2 was 29% off, and misses). The 20 prefactors of desorption were 1.5 decades off, mostly too high, which only just passes, but is no better than guessing one value for all. The 16 free-energy barriers to a first reaction on metals were 26% off, mostly too low, which misses (rev-vdW-DF2 was 26% off, mostly too low, and misses). The 14 free-energy barriers to a layer's decomposition on metals were 51% off, mostly too high, which misses, and is no better than guessing one value for all (rev-vdW-DF2 was 50% off, and misses). The worst was four times too high, in a perfect layer that left its fragments no free site, and 3 more layers gave no value. The 10 chances that a precursor reacts at a collision were 4.2 decades off, too high in 8, which misses, and is no better than guessing one value for all (rev-vdW-DF2 was 4.0 decades off, too high in 8, and misses). About half of those references are our estimates from the dose that saturates a face, whereas the calculation is for its best site. The 12 chances that H₂ or CH₄ reacts at a collision with a metal were 1.6 decades off, too high in 12, which passes (rev-vdW-DF2 was 1.0 decades off, too high in 10, and passes). The 43 full layers' densities were 27% off, which misses. On metals the outcome was right for 42 of 43 molecules that react on heating, and 18 of 27 that leave whole, which misses. Another 5 of its slowest cases hadn't ended. No rate was checked for a precursor of Mo, Ru or Hf, on a native oxide, or for any precursor on a layer. The Si₃N₄ slab isn't in its lowest form. The values here count from the slab as it was prepared, unless they say otherwise.", "definitions": "Energies are electronic ones, in eV, with no zero-point term. A binding energy, a top and a reaction energy count from the surface and the molecule apart, and are negative where they lie lower. A reaction's top is its highest saddle, or what stands in for one, and its products may lie higher still. Its barrier is that top above the whole molecule's bound state, as it's given. No barrier was searched between that state and the gas or a path's start, so the desorption barrier is taken as the binding's size. A reaction's values are those of the site where its path was followed, and its product may lie lower at another. A table of the fastest reaction's rates takes each method's own fastest at each temperature. But on a layer each reaction's way in from the gas was followed too, and gives the top where it's the harder step. A layer's loss counts from the intact layer, with any co-reactant apart. It's that of one of the better-held molecules, so a weaker one may go sooner, and the last ones later. A method that has no value for it is given r²SCAN+rVV10's in the fates. Those and the uptakes are a freshly dosed layer's, before any co-reactant. A star marks what is bound to the surface, and ·H a molecule or ligand that has taken up a hydrogen.", "rates": {"about": "Rates are by transition-state theory, from each named method's energies on r²SCAN+rVV10's structures, with a value for each temperature. The spread is the range of the methods' logarithms. rev-vdW-DF2 and optB88-vdW are close kin, so their agreement shows little. Gases are ideal, with their translation, rigid rotation, symmetry number and spin. Calculated vibrations are r²SCAN+rVV10's harmonic ones, of the whole molecule and of the surface's light atoms that it engages. A small imaginary one counts as real, and any under 50 cm⁻¹ is raised to that. Vibrations from the clean face are r²SCAN+rVV10's harmonic ones for the same sort of state without the inhibitor, so they leave out any entropy that crowding takes. Estimated vibrations come from a rule of ours, which turns a gas's rigid motions into soft vibrations and is fitted to calculated ones, so their prefactors are only typical ones. On 919 calculated states, most of them outside that fit, it misses the free energy's thermal part by 12% on average (about 13-fold in a rate at 280 °C), and by far more with bulky ligands, so it's shifted to match a like calculated state where there is one. Every site is taken to cover 0.2 nm², to match the calculated one, to ignore its neighbours and to trap each molecule that strikes it while it's empty. Desorption follows from that by detailed balance. “At once” marks a constant over kT/h, about 10¹³ s⁻¹, where this theory fails and no spread is given. A reaction's rate is how fast an unreacted site is converted for good, if that were its only reaction. A product can fall back until its by-product leaves, or until a further step uses it up, which is assumed to take a second. Only the time that a site spends unreacted is counted, so a rate can exceed that step's. A layer's group that leaves as a molecule counts as lost only once it's in the gas. An H atom that splits off an arriving molecule on a metal is assumed not to return. The rate includes the wait for a molecule, so it can't exceed the collisions, and methods that all reach that limit may still differ on the barrier. Tunnelling, other conformers and a weakly bound molecule's free gliding are left out, so the spread isn't the whole error. These are single steps on an ideal face, and not rates of growth.", "celsius": [150, 250, 350], "pressures_Pa": {"precursor": 10, "inhibitor": 100, "co-reactant": 100}}, "surfaces": {"W(110)": {"is": "bare W(110)", "work_function_eV": {"r²SCAN+rVV10": 4.99}}, "Si₃N₄": {"is": "amorphous Si₃N₄ with 4.3 NH₂ and 4.3 NH per nm²", "note": "This is one patch of 1.2 nm² of one glass, whose sites differ from each other and from other patches'. Its top has tetrahedra that share an edge, which may be unusually reactive.", "slab's_band_edges_from_the_vacuum_eV": {"r²SCAN+rVV10": {"highest_filled": -4.53, "lowest_empty": -0.76}, "HSE06-D3(BJ)": {"highest_filled": -5.15, "lowest_empty": -0.75}}}}, "precursor_on_the_clean_surfaces": {"W(110)": {"cell": "1.13 nm², 64 atoms before the gas, 3×3 k-points and 510 eV", "whole_molecule": {"held_by": "4 bonds between its Hf and the face's W and 3 bonds between its Cl and the face's W", "shortest_distances_Å": {"its Hf to the face's W": 2.76, "its Cl to the face's W": 2.51}, "its_most_stretched_bond": "Hf–Cl, by 10%", "bader_charge_of_the_bound_molecule_e": -0.65, "binding_energy_eV": {"r²SCAN+rVV10": -3.09, "rev-vdW-DF2": -2.74, "optB88-vdW": -2.7, "spread": "0.39 eV (13%)"}, "vibrations": "calculated", "desorption": {"log10_prefactor_per_second_at_250_C": 17.4, "log10_rate_constant_per_second": {"r²SCAN+rVV10": [-18.1, -11.3, -6.7], "rev-vdW-DF2": [-14.0, -8.0, -3.9], "optB88-vdW": [-13.5, -7.6, -3.6], "spread": [4.6, 3.7, 3.1]}}}, "fastest_reaction_by_r²SCAN+rVV10_at_250_C": {"equation": "HfCl₄ → HfCl₃* + Cl*", "doubts": ["Some of these results are doubtful; see the notes after them."], "sort": "scission of its Hf–Cl bond", "lengths_at_its_top_Å": {"Hf–Cl, parting": 3.27}, "bader_charge_of_the_gas's_atoms_at_its_end_e": -1.16, "reaction_energy_eV": {"rev-vdW-DF2": -2.66, "optB88-vdW": -2.48}, "vibrations": "calculated", "log10_prefactor_per_second_at_250_C": 12.2, "notes_on_the_results": {"doubts": ["By r²SCAN+rVV10 at 250 °C its product mostly falls back, so its rate rests on the assumed further step, and would be higher if that is quicker, as when its parts move apart on the metal or one of them desorbs."]}}}, "Si₃N₄": {"cell": "1.16 nm², 105 atoms before the gas, 1×1 k-points and 510 eV", "whole_molecule": {"held_by": "2 bonds between its Hf and the face's N and 1 hydrogen bond between its Cl and the face's H", "shortest_distances_Å": {"its Hf to the face's N": 2.32, "its Cl to the face's H": 2.37}, "its_most_stretched_bond": "Hf–Cl, by 7%", "bader_charge_of_the_bound_molecule_e": -0.2, "binding_energy_eV": {"r²SCAN+rVV10": -2.08, "rev-vdW-DF2": -1.84, "optB88-vdW": -2.03, "HSE06-D3(BJ)": -2.35, "ωB97M-V": -2.29, "spread": "0.51 eV (25%)"}, "vibrations": "calculated", "desorption": {"log10_prefactor_per_second_at_250_C": 17.7, "log10_rate_constant_per_second": {"r²SCAN+rVV10": [-5.6, -1.1, 1.9], "rev-vdW-DF2": [-2.8, 1.1, 3.8], "optB88-vdW": [-5.0, -0.7, 2.3], "HSE06-D3(BJ)": [-8.9, -3.8, -0.3], "ωB97M-V": [-8.2, -3.2, 0.1], "spread": [6.1, 4.9, 4.1]}}}, "fastest_reaction_by_r²SCAN+rVV10_at_250_C": {"equation": "N–H* + HfCl₄ → N–HfCl₃* + HCl", "sort": "exchange of its Cl with the face's N–H", "lengths_at_its_top_Å": {"N–H, parting": 1.52, "Hf–Cl, parting": 4.18, "Hf–N, forming": 2.13}, "reaction_energy_with_the_by_product_in_the_gas_eV": {"r²SCAN+rVV10": -0.81, "rev-vdW-DF2": -0.64, "optB88-vdW": -0.76, "HSE06-D3(BJ)": -1.02, "ωB97M-V": -0.99, "spread": "0.38 eV (47%)"}, "desorption_barrier_of_the_by_product_eV": {"r²SCAN+rVV10": 0.48, "rev-vdW-DF2": 0.44, "optB88-vdW": 0.48, "HSE06-D3(BJ)": 0.49, "ωB97M-V": 0.37, "spread": "0.12 eV (25%)"}, "vibrations": "calculated", "log10_prefactor_per_second_at_250_C": 12.0}}}, "inhibitor_on_the_clean_surfaces": {"W(110)": {"cell": "1.13 nm², 64 atoms before the gas, 3×3 k-points and 510 eV", "whole_molecule": {"held_by": "7 bonds between its C and the face's W and 2 bonds between its N and the face's W", "shortest_distances_Å": {"its C to the face's W": 2.11, "its N to the face's W": 2.1}, "its_most_stretched_bond": "C–C, by 8%", "bader_charge_of_the_bound_molecule_e": -1.21, "binding_energy_eV": {"r²SCAN+rVV10": -4.1, "rev-vdW-DF2": -3.63, "optB88-vdW": -3.43, "spread": "0.67 eV (16%)"}, "vibrations": "calculated", "desorption": {"log10_prefactor_per_second_at_250_C": 19.4, "log10_rate_constant_per_second": {"r²SCAN+rVV10": [-29.2, -19.9, -13.6], "rev-vdW-DF2": [-23.5, -15.3, -9.8], "optB88-vdW": [-21.2, -13.4, -8.2], "spread": [8.0, 6.5, 5.4]}}}, "fastest_reaction_by_r²SCAN+rVV10_at_250_C": {"equation": "IMe → C₅H₇N₂* + H*, by C–H scission", "doubts": ["Some of these results are doubtful; see the notes after them."], "sort": "scission of one of its C–H bonds", "lengths_at_its_top_Å": {"C–H, parting": 1.48}, "bader_charge_of_the_gas's_atoms_at_its_end_e": -2.01, "reaction_energy_eV": {"r²SCAN+rVV10": -4.5, "rev-vdW-DF2": -3.88, "optB88-vdW": -3.58, "spread": "0.92 eV (20%)"}, "vibrations": "calculated", "log10_prefactor_per_second_at_250_C": 12.6, "notes_on_the_results": {"doubts": ["Its reaction energy is that of a lower form of the product, to which no way was calculated."]}}}, "Si₃N₄": {"cell": "1.16 nm², 105 atoms before the gas, 1×1 k-points and 510 eV", "whole_molecule": {"held_by": "2 hydrogen bonds between its C and the face's H", "shortest_distances_Å": {"its C to the face's H": 2.24}, "bader_charge_of_the_bound_molecule_e": 0.03, "binding_energy_eV": {"r²SCAN+rVV10": -0.96, "rev-vdW-DF2": -0.89, "optB88-vdW": -1.07, "HSE06-D3(BJ)": -1.02, "ωB97M-V": -1.01, "spread": "0.18 eV (19%)"}, "vibrations": "calculated", "desorption": {"log10_prefactor_per_second_at_250_C": 16.3, "log10_rate_constant_per_second": {"r²SCAN+rVV10": [6.3, 8.3, 9.5], "rev-vdW-DF2": [7.1, 8.9, 10.1], "optB88-vdW": [4.9, 7.1, 8.6], "HSE06-D3(BJ)": [5.6, 7.7, 9.0], "ωB97M-V": [5.6, 7.7, 9.1], "spread": [2.2, 1.8, 1.5]}}}, "fastest_reaction_by_r²SCAN+rVV10_at_250_C": {"equation": "N–H* + IMe → N* and (IMe·H)*", "doubts": ["Some of these results are doubtful; see the notes after them."], "sort": "protonation of its carbene by the face's N–H", "lengths_at_its_top_Å": {"N–H, parting": 1.42, "H–C, forming": 1.3}, "bader_charge_of_the_gas's_atoms_at_its_end_e": 0.49, "reaction_energy_eV": {"r²SCAN+rVV10": -0.59, "rev-vdW-DF2": -0.55, "optB88-vdW": -0.71, "HSE06-D3(BJ)": -0.63, "ωB97M-V": -0.56, "spread": "0.16 eV (27%)"}, "vibrations": "calculated", "log10_prefactor_per_second_at_250_C": 11.3, "notes_on_the_results": {"doubts": ["By r²SCAN+rVV10 at 250 °C its product mostly falls back, so its rate rests on the assumed further step, and would be higher if that is quicker."]}}}}, "inhibitor_layers": {"W(110)": {"form": "a layer of C₅H₇N₂ from IMe, held by C–W bonds (IMe → C₅H₇N₂* + ½ H₂)", "molecules_in_the_cell": 5, "molecules_per_nm2": 3.4, "height_Å": 5.3, "bonds_to_the_face": {"C–W": {"for_each_molecule": 2.8, "mean_Å": 2.29}}, "share_of_the_face_hidden_from_above": 0.92, "widest_opening_from_above_Å": 1.5, "widest_opening_with_one_missing_Å": 4.3, "energy_of_adding_the_first_eV": {"r²SCAN+rVV10": -3.41, "rev-vdW-DF2": -3.02, "optB88-vdW": -2.8, "spread": "0.61 eV (18%)"}, "loss_by_H₂O": {"equation": "C₅H₇N₂* + H₂O → IMe + OH*", "doubts": ["Some of these results are doubtful; see the notes after them."], "note": "In r²SCAN+rVV10 its top is crossed far faster than this, and the rate is set by the escape of what leaves.", "reaction_energy_with_the_by_product_adsorbed_eV": {"r²SCAN+rVV10": -0.61, "rev-vdW-DF2": -0.55, "optB88-vdW": -0.69, "spread": "0.14 eV (23%)"}, "reaction_energy_with_the_by_product_in_the_gas_eV": {"r²SCAN+rVV10": 1.13, "rev-vdW-DF2": 0.97, "optB88-vdW": 0.95, "spread": "0.18 eV (16%)"}, "the_same_with_the_product_settled_to_a_lower_form_which_the_rates_do_not_use_eV": {"r²SCAN+rVV10": 0.85, "rev-vdW-DF2": 0.71, "optB88-vdW": 0.73, "spread": "0.14 eV (16%)"}, "vibrations": "calculated", "notes_on_the_results": {"doubts": ["The layer is crowded, in that its weakest molecule gains 1.5 eV less than a lone one in r²SCAN+rVV10. Any one molecule's loss can relieve that, so a fast loss may only thin the layer."]}}}, "Si₃N₄": {"no_layer": "No layer was built, since by r²SCAN+rVV10 the whole molecule leaves within a second even at 100 °C, and no reaction that was found would leave a lasting product within an hour at 1 kPa and up to 400 °C."}}, "precursor_on_a_full_layer": {"W(110)": {"cell": "1.48 nm², with 154 atoms in the slab and its layer, 2×2 k-points and a cutoff of 510 eV", "not_searched": ["No attack on the inhibitor was searched, since none of the usual sorts suits it and this precursor."], "whole_molecule": {"held_by": "bonding of its Hf to an inhibitor's C", "shortest_distances_Å": {"its Hf to an inhibitor's C": 2.53}, "height_of_its_Hf_above_the_undisturbed_layer's_highest_heavy_atom_Å": 1.1, "bader_charge_of_the_bound_molecule_e": -0.23, "binding_energy_eV": {"r²SCAN+rVV10": -0.83, "rev-vdW-DF2": -0.59, "optB88-vdW": -0.72, "spread": "0.24 eV (29%)"}, "vibrations": "estimated", "desorption": {"log10_prefactor_per_second_at_250_C": 18.3, "log10_rate_constant_per_second": {"r²SCAN+rVV10": [9.1, 10.9, 12.1], "rev-vdW-DF2": [12.0, "at once", "at once"], "optB88-vdW": [10.5, 12.0, 13.0], "spread": [2.9, null, null]}}}}}, "precursor_on_a_layer_with_one_molecule_missing": {"W(110)": {"cell": "1.48 nm², with 140 atoms in the slab and its layer, 2×2 k-points and a cutoff of 510 eV", "not_searched": ["No further reaction was searched, since in the learned potential the precursor reacts freely with the face itself."], "whole_molecule": {"held_by": "no bond or hydrogen bond, going by distances", "shortest_distances_Å": {"its Cl to the face's W": 3.04}, "height_of_its_Hf_above_the_undisturbed_layer's_highest_heavy_atom_Å": 0.8, "bader_charge_of_the_bound_molecule_e": -0.26, "binding_energy_eV": {"r²SCAN+rVV10": -0.66, "rev-vdW-DF2": -0.58, "optB88-vdW": -0.77, "spread": "0.19 eV (29%)"}, "vibrations": "estimated", "desorption": {"log10_prefactor_per_second_at_250_C": 16.5, "log10_rate_constant_per_second": {"r²SCAN+rVV10": [9.9, 11.2, 12.0], "rev-vdW-DF2": [10.9, 12.0, 12.7], "optB88-vdW": [8.6, 10.1, 11.1], "spread": [2.3, 1.9, 1.6]}}}, "fastest_reaction_by_r²SCAN+rVV10_at_250_C": {"equation": "HfCl₄ → HfCl₃* + Cl*", "sort": "scission of its Hf–Cl bond", "lengths_at_its_top_Å": {"Hf–Cl, parting": 4.08}, "reaction_energy_eV": {"r²SCAN+rVV10": -2.63, "rev-vdW-DF2": -2.23, "optB88-vdW": -2.26, "spread": "0.40 eV (15%)"}, "vibrations": "from the clean face and estimated"}, "notes_on_the_results": {"doubts": ["The precursor binds less strongly here than on the full layer. That layer's pose was tried here too, less the missing molecule, and did worse than there."]}}}, "comparison": {"about": "These are calculated steps on ideal slabs, and no forecast of whether or where a film grows, even where the methods agree. A rule that we built on such steps called 22 of 50 published cases of selective deposition rightly (44%), where always saying “no selectivity” gets 25. What follows comes from the same states as the rates above. The precursor's uptake is how often an empty site gains it for at least a second. Where the bound molecule stays that long, every collision is assumed to count, less any that a calculated saddle before that state turns back. Otherwise it's the collisions times the chance of its likeliest reaction that leaves its central atom there. It has a range where a product can fall back or carry that atom off, or where the whole molecule, if it ignored its neighbours, would fill most sites but leaves within a second, as the further step that uses that state up takes a second or no time. Where r²SCAN+rVV10 has a by-product leave within that second, its calculated exit is the further step, and gives no range. By our own criterion the inhibitor stays where a lone molecule takes the layer's form within 100 s at 100 Pa, and then can't return to the gas within a second. A form that loses an H to a metal, or an acidic one to a bare metallic nitride's N or a metal's adsorbed O (whose hop to the metal is assumed), stays instead unless it's over 0.2 eV uphill in free energy, with that H adsorbed or gone as H₂ at 0.1 Pa, and always where we lack the H's energy. The layer is then taken to be complete, unless heat removes one of its molecules, or takes one over the top of a scission on a metal (other than a β hydrogen's), within a second, which may only thin it, and the precursor then has no rate. Nor has it where a form that wouldn't last crosses such a top, or loses one of two fragments other than H, sooner than it returns to the gas. Otherwise, where no form stays the surface is taken to be clean, though a few molecules may still break there, and where only another form does, whose layer wasn't calculated, the precursor has no rate. A layer is full by our own cut-off on what a further molecule gains, and a missing molecule's site is as it was before the inhibitor came. Further bonds, cross-links and reactions of a molecule's leftover ligands are left out, and only a few sorts of loss were searched. A form that has given off a by-product is assumed not to return, though on a hydroxylated oxide it might, by taking a neighbouring OH's proton.", "the_inhibitor's_fate": {"W(110)": {"note": "These leave out its decomposition, which has no calculated rate.", "r²SCAN+rVV10": ["stays unless it decomposes", "stays unless it decomposes", "stays unless it decomposes"], "rev-vdW-DF2": ["stays unless it decomposes", "stays unless it decomposes", "stays unless it decomposes"], "optB88-vdW": ["stays unless it decomposes", "stays unless it decomposes", "stays unless it decomposes"]}, "Si₃N₄": {"r²SCAN+rVV10": ["doesn't stay", "doesn't stay", "doesn't stay"], "rev-vdW-DF2": ["doesn't stay", "doesn't stay", "doesn't stay"], "optB88-vdW": ["doesn't stay", "doesn't stay", "doesn't stay"], "HSE06-D3(BJ)": ["doesn't stay", "doesn't stay", "doesn't stay"], "ωB97M-V": ["doesn't stay", "doesn't stay", "doesn't stay"]}}, "log10_of_the_precursor's_uptake_on_W(110)_over_that_on_Si₃N₄": {"without the inhibitor": {"r²SCAN+rVV10": [0.0, 0.0, 0.0], "rev-vdW-DF2": [0.0, 0.0, 0.0], "optB88-vdW": [0.0, 0.0, 0.0], "spread": [0.0, 0.0, 0.0]}}, "at_250_C": {"without the inhibitor": "By r²SCAN+rVV10, on W(110) the precursor binds by 3.1 eV and stays, and is assumed to be taken up at every collision, which is an upper limit, as any barrier on its way in is left out. On Si₃N₄ the precursor binds by 2.1 eV and stays, and is assumed to be taken up at every collision, which is an upper limit, as any barrier on its way in is left out. Its calculated uptake is within tenfold on the two by all 3 methods. It's over 1 s⁻¹ on both by all 3 methods."}}}